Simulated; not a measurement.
{"subject": "A step of wet etching: the Si–O bond of Si(CH₃)₂(OH)–OH, attacked in water by F⁻, with 3 further water molecules", "context": "The cluster is a free molecule that stands for one site of a low-k organosilicate, with no lattice to hold it. The etchant is met in ammonium fluoride and buffered HF. Clusters and etchants are crossed systematically, so this needn't be a workable etch, and one step's rate isn't a film's etch rate.", "cluster_smiles": "C[Si:1](C)(O)[OH:2]", "etchant_smiles": "[F-:3]", "numbered_atoms": "1 is the centre, 2 leaves it, and 3 or an atom like it attacks. Protons on N, O, S and halogens are free to move, so the names are of the starting forms.", "total_charge": -1, "method": {"search": "A learned potential (OrbMol-v2), with a correction for the solvent that we fitted to DFT, searched at random for the complexes, intermediates and saddles, with protons passing directly or by way of the other molecules. It kept only paths on which the named etchant breaks the named bond, though a water may bind the centre too, and which leave the cluster's other bonds whole. So an attack by another of the molecules, on another bond or on a capping group may be faster. Most of that search ran on a quicker network that we taught to copy the potential, which then refined the lowest. All structures are closed shells, so no path by way of radicals, or of the solid's own electrons and holes, was searched.", "structures_and_vibrations": "B3LYP-D4 in PySCF, in a C-PCM continuum of water with SMD's radii (but at least 2 Å for metals), then converged the lowest candidates, followed each saddle downhill to both its ends by relaxations in short steps, and gave the vibrations, by differences of its forces. Its basis is def2-SVP on H to F, and def2-TZVP on heavier atoms without the main groups' f functions, with diffuse functions on N, chalcogens and halogens. Every structure, vibration and energy here is from DFT or beyond. ", "energies": "Final energies are single points by PySCF, in the def2-TZVPD basis with density fitting, in SMD's continuum of water at 25 °C, with SMD18's radii for Br and I and at least 2 Å for each metal. Elements past Kr have def2's scalar-relativistic core potentials, and there is no other relativity, no spin–orbit coupling and no counterpoise correction. The second continuum is C-PCM, with 1.2 times the van der Waals radii (1.32 Å for H, and at least 2.4 Å for metals) and no surface tensions. The values in a vacuum are on the same structures. There most ions with two or more negative charges don't bind their last electrons, which only the basis holds in. CCSD(T) is a composite estimate of its basis limit in a vacuum, with ωB97M-V's solvation energy added: Hartree–Fock in quadruple zeta, MP2's correlation extrapolated from triple and quadruple zeta (both by PySCF), and Psi4's DLPNO-CCSD(T) less its local MP2 in triple zeta, with its normal cut-offs, but for a tight one on pairs and looser ones on triples. The bases are jun-cc-pV(n+d)Z for H, B to F and Al to Cl, cc-pwCVnZ for the d block, and aug-cc-pwCVnZ less its highest diffuse shell for the heavier p block, with core potentials from Cu on. The d block's outer cores and the heavier p block's d shells are correlated, and other cores are frozen. On 14 small reactions of ours, the local approximation was 0.014 eV (0.6% of their mean size) from canonical CCSD(T) on average, and at most 0.04 eV (3%), and bound every complex a little too weakly.", "charges_and_bond_orders": "Charges, Wiberg's bond orders (both in intrinsic atomic orbitals) and frontier levels are ωB97M-V's in SMD. Atoms are numbered by their lines in that point's own structure, and angles are in degrees.", "free_energies": "A free energy adds to each method's energy the zero-point and thermal terms of a rigid rotor and harmonic oscillator, with Grimme's free-rotor entropy for soft modes, at 1 mol/L. Each state is the lowest arrangement that was found for it, with no symmetry number or entropy of conformers, so values are for one bond. Changes of conformer and of hydrogen bonds, the moves of protons away from an intermediate's centre or within the reactants' and products' complexes, and a metal's uptake of water are all taken to be fast.", "barriers_and_rates": "The barrier is the largest rise in free energy along the path, from the separate reactants, their complex, or any intermediate that is reached before that rise's top. B3LYP-D4, with estimated thermal terms, judges which minima off the path are so reached. But where such a minimum seemed deep enough to raise the barrier, and its way in lay within about 30 kJ/mol of that top, ωB97M-V at 25 °C settles it for all methods. Every method's barrier is along the path that is lowest by ωB97M-V, which needn't be its own lowest. Rates are Eyring's, with no tunnelling or recrossing. The continuum is that of pure water at 25 °C at every temperature, which is a rough stand-in for a hot or concentrated bath, and its own entropy is counted in the energy. Bringing molecules together costs a gas's entropy here, so a barrier from the separate reactants probably grows too fast with temperature, by roughly 15 kJ/mol in 100 K, and these rates give no reliable activation energy."}, "known_errors": "These calculations missed their check against measurements, in every method. On 31 measured rates of molecules in water, ωB97M-V's barriers are 13 kJ/mol (17%) off on average, which is over a hundredfold in rate. It orders 49 of 53 clearly different pairs of molecules' rates rightly, but its differences are about as far off as the measured ones are large. Against 19 etch rates of Si, Ge and their compounds, each taken as one site's barrier, it's 27 kJ/mol (30%) off, and orders only 16 of 21 clear pairs rightly, so it doesn't predict selectivities. Its 22 activation energies are 30 kJ/mol (51%) too low on average. No molecule tested an oxidation, fluoride's attack on Si, or any bond of Si or Ge but Si–O, and nothing tested HfO₂, ZrO₂, a low-k film or any III–V compound but AlN. For Si–O bonds, ωB97M-V's barriers are 13 kJ/mol (19%) too high on average for four methylsiloxanes with H₃O⁺ and OH⁻, but 30 (30%) too low against six etch rates of silica. In our own tests, three new searches in place of the one, with an earlier and less thorough way of following them up, moved 102 barriers by 4 kJ/mol (6%) on average, 13 of them by over 10, and by at most 26. Converging and vibrating the structures again in a triple-zeta basis on every atom moved 21 smaller cases' barriers by 1.2 kJ/mol (1.4%) on average, and by at most 4. The forces leave out the grid's response. Adding it, on a finer grid, moved 34 structures' free energies by 0.3 kJ/mol on average (0.4% of a typical barrier), and by at most 3.", "separate_reactants": {"about": "The zero of every level is the cluster alone at 1 mol/L, and the etchant together with its waters at 1 mol/L, each in the continuum.", "cluster": {"centre": "Si2", "centre's_charge": 1.74, "centre's_neighbours": [{"atoms": "Si2–O5", "group": "OH, which leaves", "length_ang": 1.668, "bond_order": 0.74, "charge": -0.92, "hydrogen_bonds_accepted": 0}, {"atoms": "Si2–C1", "group": "CH₃", "length_ang": 1.849, "bond_order": 0.83, "charge": -0.93, "angle_from_the_leaving_atom": 106}, {"atoms": "Si2–C3", "group": "CH₃", "length_ang": 1.857, "bond_order": 0.8, "charge": -0.94, "angle_from_the_leaving_atom": 110}, {"atoms": "Si2–O4", "group": "OH", "length_ang": 1.668, "bond_order": 0.74, "charge": -0.92, "hydrogen_bonds_accepted": 0, "angle_from_the_leaving_atom": 110}], "highest_filled_eV": -10.526, "lowest_empty_eV": 0.818}, "etchant_with_its_waters": {"molecules": "F⁻ + 3 H₂O", "highest_filled_eV": -11.043, "imaginary_modes_counted_as_real_per_cm": ["44i"]}}, "mechanism": "associative: the centre takes a new group, and the bond breaks afterwards", "lowest_path_found": [{"point": "the reactants' complex", "molecules": "SiC₂H₈O₂ + F⁻ + 3 H₂O", "free_energy_at_25_C_kJ_per_mol": {"ωB97M-V": 24.0, "PBE0-D3(BJ)": 20.6, "r²SCAN-D4": 15.7, "LC-ωPBE-D3(BJ)": 28.5, "CCSD(T)": 25.9, "ωB97M-V in C-PCM": 17.2}, "energy_without_thermal_terms_by_ωB97M-V_kJ_per_mol": -49.1, "centre": "Si2", "centre's_charge": 1.72, "centre's_neighbours": [{"atoms": "Si2–O5", "group": "OH, which leaves", "length_ang": 1.671, "bond_order": 0.73, "charge": -0.91, "hydrogen_bonds_accepted": 1}, {"atoms": "Si2–C1", "group": "CH₃", "length_ang": 1.853, "bond_order": 0.82, "charge": -0.92, "angle_from_the_leaving_atom": 107}, {"atoms": "Si2–C3", "group": "CH₃", "length_ang": 1.862, "bond_order": 0.79, "charge": -0.94, "angle_from_the_leaving_atom": 109}, {"atoms": "Si2–O4", "group": "OH", "length_ang": 1.655, "bond_order": 0.77, "charge": -0.95, "hydrogen_bonds_accepted": 0, "angle_from_the_leaving_atom": 109}]}, {"point": "saddle 1", "what": "Between the two ends of its descents, Si2–F6 forms.", "unstable_mode_per_cm": "147i", "that_mode_mostly_changes": ["Si2–F6"], "free_energy_at_25_C_kJ_per_mol": {"ωB97M-V": 77.0, "PBE0-D3(BJ)": 84.8, "r²SCAN-D4": 76.1, "LC-ωPBE-D3(BJ)": 87.9, "CCSD(T)": 82.0, "ωB97M-V in C-PCM": 75.5}, "energy_without_thermal_terms_by_ωB97M-V_kJ_per_mol": -0.4, "centre": "Si2", "centre's_charge": 1.69, "centre's_neighbours": [{"atoms": "Si2–O5", "group": "OH, which leaves", "length_ang": 1.697, "bond_order": 0.69, "charge": -0.88, "hydrogen_bonds_accepted": 1}, {"atoms": "Si2–C1", "group": "CH₃", "length_ang": 1.869, "bond_order": 0.81, "charge": -0.91, "angle_from_the_leaving_atom": 115}, {"atoms": "Si2–C3", "group": "CH₃", "length_ang": 1.867, "bond_order": 0.81, "charge": -0.91, "angle_from_the_leaving_atom": 120}, {"atoms": "Si2–O4", "group": "OH", "length_ang": 1.729, "bond_order": 0.62, "charge": -0.91, "hydrogen_bonds_accepted": 1, "angle_from_the_leaving_atom": 95}, {"atoms": "Si2–F6", "group": "F", "length_ang": 2.254, "bond_order": 0.19, "charge": -0.74, "hydrogen_bonds_accepted": 1, "angle_from_the_leaving_atom": 77}]}, {"point": "intermediate 1", "what": "an adduct", "molecules": "SiC₂H₈O₂F⁻ + 3 H₂O", "free_energy_at_25_C_kJ_per_mol": {"ωB97M-V": 62.2, "PBE0-D3(BJ)": 67.8, "r²SCAN-D4": 60.9, "LC-ωPBE-D3(BJ)": 71.1, "CCSD(T)": 63.3, "ωB97M-V in C-PCM": 57.4}, "energy_without_thermal_terms_by_ωB97M-V_kJ_per_mol": -9.7, "centre": "Si2", "centre's_charge": 1.71, "centre's_neighbours": [{"atoms": "Si2–O5", "group": "OH, which leaves", "length_ang": 1.72, "bond_order": 0.67, "charge": -0.89, "hydrogen_bonds_accepted": 1}, {"atoms": "Si2–C1", "group": "CH₃", "length_ang": 1.884, "bond_order": 0.78, "charge": -0.91, "angle_from_the_leaving_atom": 122}, {"atoms": "Si2–C3", "group": "CH₃", "length_ang": 1.885, "bond_order": 0.78, "charge": -0.91, "angle_from_the_leaving_atom": 118}, {"atoms": "Si2–O4", "group": "OH", "length_ang": 1.836, "bond_order": 0.48, "charge": -0.86, "hydrogen_bonds_accepted": 2, "angle_from_the_leaving_atom": 87}, {"atoms": "Si2–F6", "group": "F", "length_ang": 1.807, "bond_order": 0.42, "charge": -0.69, "hydrogen_bonds_accepted": 0, "angle_from_the_leaving_atom": 87}]}, {"point": "saddle 2", "what": "Between the two ends of its descents, Si2–O5 breaks.", "unstable_mode_per_cm": "95i", "that_mode_mostly_changes": ["Si2–O5"], "free_energy_at_25_C_kJ_per_mol": {"ωB97M-V": 96.1, "PBE0-D3(BJ)": 96.7, "r²SCAN-D4": 86.4, "LC-ωPBE-D3(BJ)": 105.9, "CCSD(T)": 100.6, "ωB97M-V in C-PCM": 89.0}, "energy_without_thermal_terms_by_ωB97M-V_kJ_per_mol": 27.7, "centre": "Si2", "centre's_charge": 1.75, "centre's_neighbours": [{"atoms": "Si2–O5", "group": "OH, which leaves", "length_ang": 2.564, "bond_order": 0.14, "charge": -0.92, "hydrogen_bonds_accepted": 2}, {"atoms": "Si2–C1", "group": "CH₃", "length_ang": 1.862, "bond_order": 0.81, "charge": -0.92, "angle_from_the_leaving_atom": 82}, {"atoms": "Si2–C3", "group": "CH₃", "length_ang": 1.863, "bond_order": 0.81, "charge": -0.92, "angle_from_the_leaving_atom": 82}, {"atoms": "Si2–O4", "group": "OH", "length_ang": 1.665, "bond_order": 0.75, "charge": -0.9, "hydrogen_bonds_accepted": 1, "angle_from_the_leaving_atom": 79}, {"atoms": "Si2–F6", "group": "F", "length_ang": 1.68, "bond_order": 0.54, "charge": -0.64, "hydrogen_bonds_accepted": 0, "angle_from_the_leaving_atom": 175}]}, {"point": "the products' complex", "molecules": "SiC₂H₆OF⁻ + 4 H₂O", "free_energy_at_25_C_kJ_per_mol": {"ωB97M-V": 33.6, "PBE0-D3(BJ)": 30.0, "r²SCAN-D4": 24.5, "LC-ωPBE-D3(BJ)": 39.9, "CCSD(T)": 30.3, "ωB97M-V in C-PCM": 28.5}, "energy_without_thermal_terms_by_ωB97M-V_kJ_per_mol": -26.1, "centre": "Si2", "centre's_charge": 1.75, "centre's_neighbours": [{"atoms": "Si2–O5", "group": "OH₂, which leaves", "length_ang": 3.736, "bond_order": 0, "charge": -0.82, "hydrogen_bonds_accepted": 1}, {"atoms": "Si2–C1", "group": "CH₃", "length_ang": 1.862, "bond_order": 0.78, "charge": -0.94}, {"atoms": "Si2–C3", "group": "CH₃", "length_ang": 1.863, "bond_order": 0.78, "charge": -0.94}, {"atoms": "Si2–O4", "group": "O", "length_ang": 1.602, "bond_order": 0.94, "charge": -1.03, "hydrogen_bonds_accepted": 3}, {"atoms": "Si2–F6", "group": "F", "length_ang": 1.661, "bond_order": 0.57, "charge": -0.62, "hydrogen_bonds_accepted": 0}], "imaginary_modes_counted_as_real_per_cm": ["14i"]}], "barrier": {"at_25_C_kJ_per_mol": {"ωB97M-V": 96.1, "PBE0-D3(BJ)": 96.7, "r²SCAN-D4": 86.4, "LC-ωPBE-D3(BJ)": 105.9, "CCSD(T)": 100.6, "ωB97M-V in C-PCM": 89.0}, "range_over_the_methods_kJ_per_mol": 19.5, "that_range_as_percent_of_ωB97M-V's_barrier": 20, "by_ωB97M-V_it_runs": "from the separate reactants to saddle 2", "its_parts_by_ωB97M-V_kJ_per_mol": {"energy_in_a_vacuum": -53.7, "the_continuum": 81.4, "zero_point_energy": 8.7, "thermal_enthalpy": -5.2, "minus_T_times_entropy": 64.8}, "the_same_rise_by_the_structures'_B3LYP-D4_kJ_per_mol": 99.8}, "rates": [{"celsius": 25, "barrier_by_ωB97M-V_kJ_per_mol": 96.1, "log10_of_the_rate_per_second_with_1_mol_per_L_of_etchant": {"ωB97M-V": -4.0, "PBE0-D3(BJ)": -4.1, "r²SCAN-D4": -2.3, "LC-ωPBE-D3(BJ)": -5.8, "CCSD(T)": -4.8, "ωB97M-V in C-PCM": -2.8}, "log10_of_the_dilute_rate_constant_from_the_separate_reactants_by_ωB97M-V_L_per_mol_s": -4.0}, {"celsius": 80, "barrier_by_ωB97M-V_kJ_per_mol": 107.8, "log10_of_the_rate_per_second_with_1_mol_per_L_of_etchant": {"ωB97M-V": -3.1, "PBE0-D3(BJ)": -3.2, "r²SCAN-D4": -1.6, "LC-ωPBE-D3(BJ)": -4.5, "CCSD(T)": -3.8, "ωB97M-V in C-PCM": -2.0}}], "net_reaction": {"about": "That bond's reaction with the neutral reagent, between separate molecules in the continuum with no explicit water, each at 1 mol/L but for water, which is pure. Against eight measured equilibria, ωB97M-V's net reactions are 28 kJ/mol (109%) too favourable for the four in which HF replaces a borate's OH, and 6 (47%) off on average for the rest. Against the NBS tables (Wagman et al., J. Phys. Chem. Ref. Data 11, Suppl. 2, 1982), ωB97M-V in SMD hydrates a lone HF 14 kJ/mol (43%) too weakly, and a water 4 kJ/mol (16%) too strongly, which by itself makes the side with HF too high.", "smiles": "C[Si](C)(O)O + F >> C[Si](C)(O)F + O", "free_energy_at_25_C_kJ_per_mol": {"ωB97M-V": -42.7, "PBE0-D3(BJ)": -41.2, "r²SCAN-D4": -44.8, "LC-ωPBE-D3(BJ)": -41.8, "CCSD(T)": -42.2, "ωB97M-V in C-PCM": -40.1}, "energy_without_thermal_terms_by_ωB97M-V_kJ_per_mol": -51.4}, "other_saddles_or_held_points": {"about": "These are the structures' own B3LYP-D4 energies, with no thermal terms, above the reactants' complex. None is on the paths above.", "list": [{"between": ["the products' complex", "an adduct"], "is_a_saddle": true, "energy_kJ_per_mol": 106.9, "changing_bonds_ang": ["Si–O 2.34"]}, {"between": ["intermediate 1", "an adduct"], "is_a_saddle": true, "energy_kJ_per_mol": 108.0, "changing_bonds_ang": ["O–H 1.02", "O–H 1.24", "O–H 1.19", "O–H 1.57"]}]}, "starts_in_the_search": 10125, "series": ["Si–OH, with OH or CH₃ on the centre, in which what changes is the number of CH₃ groups on the centre", "Si(CH₃)₂(OH)–OH with each etchant"], "structures_ang": {"the separate cluster": ["C 1.542 0.029 0.908", "Si 0.007 0.351 -0.070", "C -1.054 -1.139 -0.388", "O 0.514 1.004 -1.518", "O -0.861 1.484 0.795", "H 1.293 -0.378 1.901", "H 2.119 0.958 1.053", "H 2.187 -0.698 0.390", "H -1.390 -1.589 0.561", "H -0.496 -1.903 -0.954", "H -1.950 -0.868 -0.972", "H -0.137 1.092 -2.231", "H -1.775 1.659 0.525"], "the reactants' complex": ["C -1.671 -1.111 -2.089", "Si -0.649 0.104 -1.133", "C -0.325 1.683 -2.065", "O -1.435 0.427 0.287", "O 0.811 -0.638 -0.801", "F 0.085 1.347 2.155", "O 2.263 0.993 0.821", "O 0.150 -0.929 3.393", "O 0.542 -2.628 1.195", "H -1.800 -2.049 -1.525", "H -1.192 -1.350 -3.053", "H -2.670 -0.697 -2.299", "H 0.300 2.367 -1.468", "H -1.270 2.201 -2.297", "H 0.198 1.482 -3.015", "H -0.886 0.827 1.023", "H 0.921 -0.923 3.979", "H 2.518 1.829 0.403", "H 1.458 1.208 1.378", "H 0.143 -0.027 2.961", "H 1.451 -0.071 -0.296", "H 0.643 -1.987 0.458", "H 0.414 -2.058 1.987"], "saddle 1": ["C -2.646 -0.937 0.417", "Si -0.854 -0.536 0.072", "C 0.430 -0.908 1.376", "O -0.367 -1.757 -1.051", "O -0.610 0.761 -0.996", "F -1.257 1.271 1.360", "O 2.333 -1.400 -1.688", "O 2.050 1.408 -1.063", "O 0.971 2.648 1.437", "H -2.958 -1.864 -0.091", "H -2.812 -1.065 1.498", "H -3.302 -0.120 0.078", "H 0.046 -0.714 2.388", "H 0.749 -1.960 1.314", "H 1.322 -0.279 1.231", "H -0.872 -1.776 -1.878", "H -0.936 1.565 -0.557", "H 1.386 -1.589 -1.492", "H 2.411 -0.441 -1.514", "H 1.084 1.215 -1.159", "H 2.259 2.032 -1.774", "H 1.450 2.318 0.655", "H 0.121 2.127 1.438"], "intermediate 1": ["C -1.580 -0.673 -0.292", "Si -0.542 0.896 -0.191", "C -0.617 2.005 1.331", "O 0.880 -0.065 0.462", "O 0.481 1.385 -1.484", "F -1.853 1.817 -1.026", "O 0.549 -1.199 2.887", "O 1.516 -2.376 -0.724", "O 1.440 -0.726 -3.021", "H -1.243 -1.456 0.402", "H -2.643 -0.461 -0.095", "H -1.518 -1.085 -1.314", "H -0.770 1.390 2.235", "H 0.347 2.526 1.467", "H -1.414 2.762 1.290", "H 1.694 0.458 0.510", "H 0.014 1.989 -2.080", "H 0.002 -0.582 3.394", "H 0.655 -0.762 1.998", "H 0.736 -2.946 -0.653", "H 1.260 -1.533 -0.250", "H 1.111 0.055 -2.517", "H 1.496 -1.421 -2.331"], "saddle 2": ["C -0.260 1.469 -1.411", "Si 0.678 -0.132 -1.253", "C -0.047 -1.691 -1.970", "O 1.647 -0.325 0.088", "O -1.092 -0.586 0.545", "F 1.929 0.182 -2.329", "O 1.412 1.784 1.992", "O -1.359 1.506 1.990", "O 0.457 -2.085 1.829", "H -1.345 1.312 -1.330", "H -0.042 1.944 -2.381", "H 0.038 2.171 -0.616", "H -1.127 -1.576 -2.151", "H 0.087 -2.539 -1.281", "H 0.440 -1.944 -2.926", "H 1.329 -0.967 0.769", "H -1.891 -0.951 0.142", "H 1.611 1.107 1.312", "H 0.427 1.760 2.043", "H -1.318 0.674 1.380", "H -1.749 2.204 1.445", "H -0.297 -1.536 1.364", "H 0.472 -1.782 2.749"], "the products' complex": ["C 0.313 0.066 -2.683", "Si -0.620 0.692 -1.197", "C -0.293 2.498 -0.874", "O -0.432 -0.222 0.105", "O 1.165 -2.302 0.147", "F -2.216 0.630 -1.651", "O 2.008 -1.426 2.685", "O 0.341 0.822 2.388", "O -2.490 -1.510 1.184", "H 0.105 0.678 -3.576", "H 0.043 -0.978 -2.909", "H 1.399 0.100 -2.493", "H -0.493 3.112 -1.768", "H -0.922 2.871 -0.049", "H 0.762 2.647 -0.588", "H 0.598 -3.087 0.158", "H 0.529 -1.521 0.082", "H 1.767 -1.835 1.823", "H 1.480 -0.596 2.687", "H 0.833 1.631 2.185", "H 0.033 0.473 1.493", "H -1.722 -1.015 0.773", "H -2.188 -1.728 2.078"]}, "run_times": ["search by a learned potential (OrbMol-v2) plus a model of solvation, 4 runs (10 to 23 atoms): 17 to 1,053 s each on 16 vCPUs (AMD EPYC, Intel Xeon).", "convergence of saddles, with the descents to their ends, by B3LYP-D4 in C-PCM water, in PySCF, 4 runs (23 atoms): 403 to 506 s each on 8 vCPUs (AMD EPYC, Intel Xeon).", "relaxation of the lowest candidates by B3LYP-D4 in C-PCM water, in PySCF, 3 runs (23 atoms): 237 to 342 s each on 8 vCPUs (Intel Xeon).", "vibrations by B3LYP-D4 in C-PCM water, in PySCF, 5 runs (23 atoms): 355 to 481 s each on 16 vCPUs (AMD EPYC, Intel Xeon).", "def2-TZVPD single points in PySCF, in four functionals in SMD water, and in ωB97M-V also in C-PCM and a vacuum, 12 runs (2 to 23 atoms): 11 to 572 s each on 4 vCPUs (AMD EPYC, Intel Xeon).", "relaxation of the lowest candidates by B3LYP-D4 in C-PCM water, in PySCF, 5 runs (2 to 13 atoms): 12 to 149 s each on 4 vCPUs (AMD EPYC, Intel Xeon).", "vibrations by B3LYP-D4 in C-PCM water, in PySCF, 5 runs (2 to 13 atoms): 7 to 189 s each on 4 vCPUs (AMD EPYC, Intel Xeon).", "search by a learned potential (OrbMol-v2) plus a model of solvation, 2 runs (2 to 3 atoms): 10 to 11 s each on 4 vCPUs (AMD EPYC)."]}